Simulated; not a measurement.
{"formula": "Y2PdSi3", "space_group": "P6/mmm", "property": "Bader charges", "method": {"name": "r²SCAN, with Bader's analysis of the density", "program": "our DFT code", "known_error": "In our tests on over 100 crystals, our DFT code's and VASP's mean charges of an element differed by 0.01 e in the median, and by about 0.3 e at most, in perchlorates, where our DFT code's match a calculation with all the electrons."}, "notes": ["Sites are numbered by element in the order of the structure's list, and are given only where an element's atoms differ by 0.05 e or more.", "A Bader charge is not an oxidation state: in a salt it's usually smaller, and in an alloy it also counts how the atoms share the space.", "Our own script averages the atoms' charges, and gives any maximum of the density on a bond between two like atoms of a non-metal or metalloid to those atoms.", "Electrons between the atoms, as in an electride, count as an atom's unless the density has a maximum there."], "values": {"mean_charges_e": {"Y": 1.72, "Pd": -1.47, "Si": -0.66}, "charges_of_unlike_sites_e": {"Y1": 1.65, "Y2": 1.75}, "mean_basin_volumes_Å3": {"Y": 15.5, "Pd": 23.8, "Si": 20.6}}, "structure": {"cell": {"a": 8.121, "c": 4.088}, "sites": [["Y", "1a", 0, 0, 0], ["Y", "3f", 0.5, 0, 0], ["Pd", "2d", "1/3", "2/3", 0.5], ["Si", "6m", 0.1661, 0.3322, 0.5]], "relaxed_in": "r²SCAN", "starting_structure": "a calculated one from the Alexandria database"}, "ground_state": {"method": "r²SCAN", "program": "our DFT code", "energy_above_hull_meV_per_atom": 0, "magnetic_order": "none"}, "notes_on_the_results": {"notes": ["The remaining notes are on the crystal's structure and ground state.", "An estimate puts this formula's other structure higher. It rests on a stored DFT result in ABINIT's r²SCAN, shifted by a fit to the scale of our DFT code's r²SCAN. Only the shift depends on a structure that a learned potential relaxed."]}, "run_times": {"this_property": ["Our DFT code, r²SCAN single point with Bader charges (12 atoms, 432 k-points): 25 s on 4 vCPUs (AMD EPYC)."]}}